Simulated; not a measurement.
{"formula": "RbPbBr2Cl", "space_group": "I4/mcm", "property": "effective masses", "method": {"name": "r²SCAN+rVV10 without spin–orbit coupling or phonons, as the bare bands' conductivity masses, averaged over each edge's carriers at 300 K", "program": "The DFT code and BoltzTraP2 26.3.1"}, "notes": ["A carrier's mass is the harmonic mean over directions.", "The distance to the next band is the least at one k-point, among the states within 0.1 eV of the edge.", "Spin–orbit coupling on its heavy atoms can change the masses markedly.", "The remaining notes are on the crystal's structure and ground state.", "Without spin–orbit coupling, the gap in r²SCAN+rVV10 of a halide of Tl or Pb is typically about 10% too narrow.", "With spin–orbit coupling a gap in r²SCAN+rVV10 is usually too narrow, so it needn't be nearer the real one than the gap without."], "caution": "Some of these results are doubtful; see the notes after them.", "structure": {"cell": {"a": 8.075, "c": 11.376}, "sites": [["Rb", "4b", 0, 0.5, 0.25], ["Pb", "4c", 0, 0, 0], ["Br", "8h", 0.1758, 0.6758, 0], ["Cl", "4a", 0, 0, 0.25]], "relaxed_in": "r²SCAN+rVV10", "starting_structure": "a calculated one, made by putting other elements into a structure from the Materials Project or the Crystallography Open Database and relaxing it with the learned potential PET-OMat"}, "values": {"electron_mass_mₑ": 0.34, "electron_masses_by_direction_mₑ": {"in the ab plane": 0.89, "along c": 0.15}, "electron_density_of_states_mass_mₑ": 0.6, "effective_density_of_conduction_states_at_300_K_per_cm3": 1.2e+19, "conduction_bottom_at": "Γ", "distance_to_the_next_conduction_band_eV": 0.0, "hole_mass_mₑ": 0.29, "hole_masses_by_direction_mₑ": {"in the ab plane": 0.3, "along c": 0.28}, "hole_density_of_states_mass_mₑ": 0.28, "effective_density_of_valence_states_at_300_K_per_cm3": 3.7e+18, "valence_top_at": "Γ", "distance_to_the_next_valence_band_eV": 1.59}, "ground_state": {"method": "r²SCAN+rVV10", "program": "dft", "energy_above_hull_meV_per_atom": 54, "magnetic_order": "none"}, "notes_on_the_results": {"on_the_method": {"known_error": "Spin–orbit coupling takes much of this crystal's gap, so these masses can be far off, which our tests don't cover."}}, "run_times": {"this_property": ["r²SCAN+rVV10 single point with band energies (10 atoms, 3×3×3 k-mesh, bands at 18 k-points): 11 s on 4 vCPUs (Intel Xeon).", "r²SCAN+rVV10 single point with band energies, 5 runs (10 atoms, 3×3×3 k-mesh): from 12 s (bands at 111 k-points) to 23 s (bands at 248 k-points) on 16 vCPUs (Intel Xeon), summing to 81 s.", "BoltzTraP2, band interpolation and Boltzmann transport (10 atoms, 4 bands, 597 irreducible k-points): 8 s on 4 vCPUs (Intel Xeon).", "Together these used 23 vCPU-minutes."]}}